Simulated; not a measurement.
{"formula": "HgZnSn2Sb4", "space_group": "I-4", "property": "relaxed structure and formation energy", "method": {"name": "r²SCAN+rVV10", "program": "our DFT code", "known_error": "On compounds with a large volume per atom in our tests, it missed measured formation enthalpies by 0.06 eV per atom and volumes by 1.7% on average. Its competing phases and elements may have used one too. Put on one zero, their energies agreed within 0.13 meV per atom in nine of ten, but about one magnetic run in fifty ended in another state."}, "notes": ["A learned potential took the relaxation's first steps, and DFT finished it. No distortion of lower symmetry was looked for, except any that an order of spins or orbitals brings, so the crystal may be unstable against one.", "The values with spin–orbit coupling rest on a further run, with no atom moved. All the others leave it out. In our tests on six compounds, our DFT code and VASP differed by 0.01 eV per atom on average in the coupling's effect on the formation energy.", "The hull is built from a list of measured and predicted phases of these elements, in the same method. Most of those were relaxed by a learned potential and then loosely by DFT, which in a few left the potential's cell as it was.", "A label such as Sn1 counts that element's sites, in the structure's order.", "Our list of phases has no other structure of this formula, so none was compared."], "caution": "Some of these results are doubtful; see the notes after them.", "structure": {"cell": {"a": 6.393, "c": 12.783}, "sites": [["Hg", "2a", 0, 0, 0], ["Zn", "2c", 0, 0.5, 0.25], ["Sn", "2b", 0, 0, 0.5], ["Sn", "2d", 0, 0.5, 0.75], ["Sb", "8g", 0.2347, 0.2606, 0.1292]], "relaxed_in": "r²SCAN+rVV10", "before_relaxation": {"source": "a calculated one from the Open Quantum Materials Database", "space_group": "I-4", "cell": {"a": 6.505, "c": 13.016}, "sites": [["Hg", "2a", 0, 0, 0], ["Zn", "2c", 0, 0.5, 0.25], ["Sn", "2b", 0, 0, 0.5], ["Sn", "2d", 0, 0.5, 0.75], ["Sb", "8g", 0.2353, 0.2608, 0.1293]]}}, "values": {"formation_energy_eV_per_atom": -0.019, "energy_above_hull_meV_per_atom": 26, "cohesive_energy_eV_per_atom": 2.59, "band_gap_eV": 0.0, "states_at_fermi_level_per_eV_per_atom": 0.003, "unenhanced_sommerfeld_coefficient_mJ_per_K2_per_mol_of_atoms": 0.006, "density_g_per_cm3": 6.3, "volume_Å3_per_atom": 32.65, "magnetic_order": "none", "formation_energy_with_spin_orbit_eV_per_atom": -0.03, "band_gap_with_spin_orbit_eV": 0.0, "states_at_fermi_level_with_spin_orbit_per_eV_per_atom": 0.0, "dimensions_of_bonding": 3, "is_polar": false, "nearest_neighbours_Å": {"Zn–Sb": 2.64, "Hg–Sb": 2.79, "Sn–Sb": 2.82}, "neighbours": {"Hg": "4 Sb at 2.79 Å [tetrahedron]", "Zn": "4 Sb at 2.64 Å [tetrahedron]", "Sn1": "4 Sb at 2.82 Å [tetrahedron]", "Sn2": "4 Sb at 2.83 Å [tetrahedron, angles 107 to 114°]", "Sb": "1 Zn at 2.64 Å, 1 Hg at 2.79 Å and 2 Sn at 2.82 and 2.83 Å"}, "lowest_mixture_of_other_formulas": [{"formula": "ZnSnSb2", "space_group": "I-42d", "share_of_atoms": 0.5, "formation_energy_eV_per_atom": -0.083, "structure_is_from": "the Materials Project"}, {"formula": "SnSb", "space_group": "C2/m", "share_of_atoms": 0.25, "formation_energy_eV_per_atom": -0.014, "structure_is_by_analogy": true}, {"formula": "Hg", "share_of_atoms": 0.125}, {"formula": "Sb", "share_of_atoms": 0.125}], "energy_above_that_mixture_meV_per_atom": 26}, "notes_on_the_results": {"notes": ["The states at the Fermi level are averaged over about 0.1 eV. The mesh of k-points doesn't resolve so few, so they and the Sommerfeld coefficient are only rough.", "The formation energy is relative to solid Hg, hcp Zn, grey Sn and rhombohedral Sb.", "No moments survive from a start with parallel spins.", "Any gap is under 0.05 eV, as the valence and conduction bands touch or nearly do. They are at most 0.01 eV apart.", "With spin–orbit coupling it has no gap, as the valence and conduction bands touch. Without it there is none, as they touch.", "Its bands, in r²SCAN+rVV10, touch or overlap only slightly, and that functional can close a real gap."]}, "run_times": {"relaxation_and_ground_state": ["The learned potential PET-MAD, first guess at the structure, which DFT may not use (8 atoms): 11 s on 4 vCPUs (Intel Xeon).", "Our DFT code, r²SCAN+rVV10 single point, 3 runs (8 atoms): from 10 s (128 k-points, light settings) to 18 s (128 k-points, spin-polarised, light settings) on 4 vCPUs (AMD EPYC), summing to 44 s.", "Our DFT code, r²SCAN+rVV10 single point (8 atoms, 432 k-points): 17 s on 16 vCPUs (AMD EPYC).", "Our DFT code, r²SCAN+rVV10 relaxation (8 atoms, 128 k-points, 5 steps): 12 s on 16 vCPUs (AMD EPYC).", "Our DFT code, r²SCAN+rVV10 single point with band energies, 2 runs (8 atoms, 200 k-points): 17 s (bands at 146 k-points) and 29 s (bands at 456 k-points) on 16 vCPUs (AMD EPYC).", "Our DFT code, r²SCAN+rVV10 single point with band energies (8 atoms, 200 k-points, bands at 3 k-points): 19 s on 4 vCPUs (AMD EPYC).", "Our DFT code, r²SCAN+rVV10 single point with density of states (8 atoms, 75 k-points, 600-point k-mesh for the density of states): 17 s on 16 vCPUs (AMD EPYC).", "Our DFT code, r²SCAN+rVV10+SOC single point with density of states (8 atoms, 75 k-points, 600-point k-mesh for the density of states): 93 s on 16 vCPUs (AMD EPYC).", "Our DFT code, r²SCAN+rVV10+SOC single point with band energies (8 atoms, 75 k-points, bands at 9 k-points): 18 s on 16 vCPUs (AMD EPYC).", "Together these used 59 vCPU-minutes."]}}